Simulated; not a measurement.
{"material": "amorphous Si₈₇Al₁₃ oxide", "family": "silicate glasses and oxynitrides", "design": {"base": "Si", "second": "Al", "second_percent": 13, "third": null, "third_percent": 0, "fourth": null, "fourth_percent": 0, "nitrogen": 0}, "nominal_atomic_percent": {"Al": 4.43, "O": 65.93, "Si": 29.64}, "method": "One cell of this glass, which learned potentials quenched from the melt and DFT then relaxed. One cell's values scatter about the glass's. Springs kept the hot anions from pairing. So fast a quench leaves more disorder than a real glass has, and the composition may really crystallise or unmix. VASP then calculated the cells in r²SCAN+rVV10 at one k-point, without spin. A cell counts as relaxed if no force is over 0.15 eV/Å. A learned potential proposes how the ions follow a strain or a field, and directions in which it slides are pinned. That can leave one cell's modulus a fifth too high. The moduli are Voigt's averages, an upper bound. Neighbours are counted within 1.32 times the cation's usual distance to its three nearest anions, and their means are over the cations. The mean bond length averages each kind of bond's median. The formation energy is from the elements' crystals and molecules, whose runs had their own cutoff and k-meshes, with no correction. The electrons' responses are plain r²SCAN's. The spectrum is of independent electrons on a finer mesh, with the empty bands raised by HSE06's shift. Tauc's line is fitted where α is 30,000 to 200,000 per cm, and no gap is given where it ends well below the cells' lowest transitions. The index is at 633 nm, from ε∞ in a finite field, with that spectrum's dispersion.", "check_against_measurements": {"summary": "Against measurements on dense films and bulk glasses of oxides and oxynitrides, this method's mean error, and its root-mean-square error in a change, were: density 1% low and 5% (45 cases); Young's modulus 18% low and 21% (29 cases); index 1% high and 3% (34 cases); dielectric constant κ 3% low and 37% (76 cases); Tauc gap 13% low and 23% (31 cases, and 1 with no value). Over amorphous materials of all sorts, they were 1% high and 2% for 50 bond lengths, and 1% high and 13% for 53 coordination numbers. No formation energy or thermal conductivity was compared.", "properties": {"density": {"bar": "met", "least_change_taken_as_resolved": "12%"}, "Young's modulus": {"bar": "missed, with an error in a change of 21% (23% among films), against a bar of 11% and 64% for predicting no change", "least_change_taken_as_resolved": "26%"}, "refractive index": {"bar": "missed, with an error in a change of 4.1% among films, against a bar of 3.5% and 19% for predicting no change", "least_change_taken_as_resolved": "7%"}, "dielectric constant κ": {"bar": "missed, with an error in a change of 37% (45% among films), against a bar of 15% and 90% for predicting no change", "least_change_taken_as_resolved": "57%"}, "Tauc gap": {"bar": "missed, with an error in a change of 23%, against a bar of 9% and 39% for predicting no change", "least_change_taken_as_resolved": "26%"}, "mean bond length": {"bar": "missed, with an error in a change of 2.7% among films, against a bar of 2% and 22% for predicting no change", "least_change_taken_as_resolved": "4%"}, "mean coordination number": {"bar": "missed, with an error in a change of 13% (15% among films), against a bar of 10% and 69% for predicting no change", "least_change_taken_as_resolved": "17%"}}}, "atoms_in_the_cell": {"Al": 4, "O": 64, "Si": 29}, "density_g_per_cm3": 2.307, "youngs_modulus_gpa": 84.472, "mean_coordination": 4.061, "mean_bond_length_angstrom": 1.637, "formation_energy_ev_per_atom": -2.994, "static_dielectric_constant": 4.12, "refractive_index": 1.482, "tauc_gap_ev": 7.543, "bulk_modulus_gpa": 47.368, "shear_modulus_gpa": 35.116, "electronic_dielectric_constant": 2.173, "hse06_gap_between_levels_at_gamma_ev": 6.789, "failures": [], "structure_from_the_learned_potential": {"cubic_cell_side_angstrom": 11.203, "positions_angstrom": {"Al": [[8.681, 5.123, 3.929], [2.447, 3.002, 5.813], [0.681, 0.089, 4.868], [3.636, 5.406, 4.902]], "O": [[10.241, 5.81, 4.339], [1.384, 1.174, 8.029], [7.996, 2.023, 0.947], [0.933, 3.477, 6.941], [4.603, 8.546, 8.019], [10.35, 10.571, 9.051], [1.981, 3.141, 2.326], [4.668, 5.879, 0.306], [10.899, 0.028, 6.437], [0.671, 6.245, 6.799], [0.682, 2.729, 0.105], [10.604, 10.621, 0.569], [9.688, 8.537, 3.893], [9.58, 4.09, 0.677], [8.391, 3.726, 2.985], [6.896, 4.384, 0.874], [2.03, 0.71, 1.453], [9.229, 8.693, 10.502], [8.454, 2.272, 9.551], [8.309, 6.271, 9.639], [4.564, 4.158, 2.189], [6.759, 6.123, 7.46], [4.565, 8.379, 10.788], [0.123, 7.052, 9.191], [0.421, 7.208, 2.561], [6.99, 8.086, 5.827], [8.804, 6.538, 2.544], [8.248, 11.117, 10.61], [7.315, 7.418, 0.527], [11.044, 8.759, 7.203], [6.109, 1.59, 10.392], [2.569, 5.947, 3.674], [4.392, 0.19, 0.563], [10.542, 3.854, 9.417], [6.151, 6.278, 2.477], [7.886, 10.302, 4.818], [2.952, 7.502, 1.6], [4.11, 1.652, 2.741], [7.302, 8.702, 2.815], [3.645, 1.305, 9.433], [4.23, 9.24, 5.397], [0.114, 10.662, 3.371], [8.523, 4.271, 7.855], [8.649, 9.829, 7.199], [2.495, 7.002, 10.349], [3.467, 3.575, 4.429], [10.029, 2.143, 7.466], [2.312, 10.865, 4.981], [0.95, 1.815, 5.378], [1.837, 5.058, 8.853], [0.574, 5.348, 11.161], [3.497, 10.805, 7.466], [3.768, 10.273, 2.859], [3.488, 2.162, 6.875], [10.852, 1.58, 2.11], [2.794, 4.831, 6.34], [9.368, 6.738, 7.356], [6.09, 10.353, 6.797], [7.498, 5.6, 5.024], [5.352, 10.496, 9.546], [5.014, 6.261, 5.405], [6.836, 8.399, 9.387], [8.923, 10.761, 2.493], [2.203, 8.492, 3.911]], "Si": [[4.832, 0.613, 10.28], [9.633, 10.271, 10.497], [10.21, 10.127, 7.485], [3.023, 1.073, 7.941], [5.304, 8.899, 9.45], [1.093, 2.04, 1.503], [1.505, 4.961, 7.296], [9.378, 3.122, 8.57], [7.961, 7.709, 10.298], [8.215, 5.839, 8.072], [8.474, 9.591, 3.511], [3.155, 9.729, 4.279], [4.572, 9.753, 6.899], [5.579, 5.148, 1.426], [3.565, 0.361, 1.918], [7.683, 1.428, 10.678], [2.035, 7.245, 2.918], [0.323, 1.795, 6.958], [10.235, 7.09, 3.377], [10.914, 3.985, 10.986], [8.223, 3.558, 1.406], [3.522, 3.142, 2.858], [10.451, 11.187, 2.121], [1.241, 6.134, 9.917], [7.387, 9.605, 6.197], [10.879, 7.216, 7.635], [6.515, 6.518, 5.887], [7.374, 7.27, 2.105], [3.685, 7.176, 0.205]]}}, "structure_relaxed_by_dft": {"cubic_cell_side_angstrom": 11.189, "positions_angstrom": {"Al": [[8.684, 5.134, 3.927], [2.457, 2.989, 5.859], [0.678, 0.134, 4.876], [3.607, 5.379, 4.901]], "O": [[10.245, 5.827, 4.326], [1.389, 1.118, 8.061], [8.043, 2.014, 0.949], [0.96, 3.447, 7.054], [4.64, 8.508, 7.98], [10.383, 10.531, 9.025], [1.966, 3.12, 2.343], [4.603, 5.842, 0.308], [10.895, 0.039, 6.431], [0.586, 6.179, 6.778], [0.699, 2.813, 0.092], [10.622, 10.567, 0.564], [9.694, 8.533, 3.811], [9.543, 4.127, 0.67], [8.372, 3.74, 2.989], [6.852, 4.349, 0.87], [2.023, 0.718, 1.387], [9.257, 8.648, 10.46], [8.41, 2.294, 9.533], [8.306, 6.214, 9.623], [4.548, 4.14, 2.225], [6.709, 6.094, 7.444], [4.614, 8.314, 10.746], [0.096, 7.115, 9.137], [0.437, 7.187, 2.505], [6.968, 8.087, 5.842], [8.792, 6.52, 2.516], [8.293, 11.094, 10.584], [7.329, 7.411, 0.511], [11.019, 8.743, 7.101], [6.12, 1.535, 10.439], [2.557, 5.924, 3.66], [4.397, 0.085, 0.575], [10.492, 3.89, 9.395], [6.115, 6.273, 2.453], [7.909, 10.284, 4.805], [3.015, 7.541, 1.648], [4.086, 1.62, 2.717], [7.281, 8.675, 2.815], [3.654, 1.244, 9.464], [4.218, 9.22, 5.382], [0.091, 10.722, 3.38], [8.513, 4.268, 7.781], [8.635, 9.84, 7.21], [2.423, 7.099, 10.409], [3.454, 3.541, 4.452], [10.018, 2.123, 7.483], [2.303, 10.875, 4.987], [0.964, 1.849, 5.414], [1.846, 5.155, 8.866], [0.5, 5.43, 11.131], [3.488, 10.75, 7.469], [3.704, 10.236, 2.86], [3.494, 2.131, 6.914], [10.82, 1.59, 2.026], [2.765, 4.823, 6.346], [9.291, 6.782, 7.339], [6.083, 10.37, 6.765], [7.493, 5.641, 4.998], [5.395, 10.449, 9.524], [4.987, 6.246, 5.375], [6.876, 8.356, 9.329], [8.897, 10.746, 2.45], [2.151, 8.463, 3.957]], "Si": [[4.855, 0.55, 10.294], [9.663, 10.225, 10.467], [10.211, 10.11, 7.457], [3.029, 1.027, 7.97], [5.345, 8.852, 9.412], [1.09, 2.054, 1.462], [1.485, 4.962, 7.323], [9.341, 3.13, 8.549], [7.984, 7.667, 10.266], [8.175, 5.826, 8.043], [8.462, 9.578, 3.479], [3.115, 9.706, 4.292], [4.579, 9.73, 6.878], [5.539, 5.124, 1.424], [3.537, 0.325, 1.898], [7.705, 1.41, 10.676], [2.038, 7.239, 2.918], [0.337, 1.789, 7.005], [10.234, 7.078, 3.322], [10.872, 4.04, 10.961], [8.204, 3.559, 1.409], [3.507, 3.112, 2.878], [10.427, 11.183, 2.093], [1.2, 6.221, 9.911], [7.388, 9.608, 6.189], [10.822, 7.215, 7.581], [6.483, 6.519, 5.873], [7.351, 7.251, 2.087], [3.676, 7.185, 0.219]]}}, "run_times": ["melt and quench on the learned potential PET-MAD-S 1.6 (with VASP's single points, to correct its pressure), 5 runs (97 to 100 atoms): 4,462 to 6,325 s each on 4 vCPUs (AMD EPYC).", "r²SCAN+rVV10 relaxation in VASP, 6 runs (97 to 102 atoms): 259 to 662 s each on 16 vCPUs (AMD EPYC, Intel Xeon).", "r²SCAN response to a field in VASP, 4 runs (97 to 102 atoms): 709 to 1,346 s each on 16 vCPUs (AMD EPYC, Intel Xeon).", "r²SCAN+rVV10 force constants in VASP, 4 runs (97 to 102 atoms): 455 to 784 s each on 16 vCPUs (AMD EPYC).", "r²SCAN+rVV10 elastic constants in VASP, 6 runs (97 to 102 atoms): 612 to 1,342 s each on 16 vCPUs (AMD EPYC, Intel Xeon).", "HSE06 levels in VASP, 4 runs (97 to 102 atoms): 96 to 162 s each on 16 vCPUs (AMD EPYC).", "r²SCAN optical spectrum in VASP, 4 runs (97 to 102 atoms): 371 to 768 s each on 16 vCPUs (AMD EPYC, Intel Xeon).", "r²SCAN response to a field in VASP (again, by damped steps, as the Born charges had missed their sum rule), 3 runs (97 to 102 atoms): 1,264 to 1,522 s each on 16 vCPUs (AMD EPYC).", "melt and quench on the learned potential PET-MAD-S 1.6 (102 atoms): 3,644 s on 4 vCPUs (Intel Xeon)."]}